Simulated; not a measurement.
{"formula": "NbRuRhGa", "space_group": "F-43m", "property": "plasma frequency and Fermi velocity", "method": {"name": "r²SCAN", "program": "The DFT code and BoltzTraP2 26.3.1", "known_error": "In our tests on 28 metals, its plasma frequencies missed the measured ones by 13% in the median and were mostly too high, most of all in the magnets Fe and FeSn, at 1.7 and 2.6 times the measured."}, "notes": ["BoltzTraP2 interpolated the bands from 752 irreducible k-points. The sums over the Fermi surface are at 300 K, without spin–orbit coupling. The plasma frequency is Drude's, unscreened. All electrons are taken to have one mean free path λ, which isn't calculated. Correlations that make electrons heavier are left out.", "These are the figures of the magnetic order that is given, and can change much with that order."], "caution": "The crystal's structure or ground state is in some doubt; see the notes after the results.", "values": {"plasma_frequency_eV": 2.93, "rms_fermi_velocity_1e5_m_per_s": 2.78, "resistivity_times_mean_free_path_1e-16_ohm_m2": 17.6, "spin_polarisation_of_current_percent": 63}, "structure": {"cell": {"a": 6.186}, "sites": [["Nb", "4a", 0, 0, 0], ["Ru", "4c", 0.25, 0.25, 0.25], ["Rh", "4d", 0.75, 0.75, 0.75], ["Ga", "4b", 0.5, 0.5, 0.5]], "relaxed_in": "r²SCAN", "starting_structure": "a calculated one from the Alexandria database"}, "ground_state": {"method": "r²SCAN", "program": "dft", "energy_above_hull_meV_per_atom": 102, "magnetic_order": "ferromagnetic", "kind_of_order_is_decided_in_this_method": false}, "notes_on_the_results": {"notes": ["The mean plasma frequency is 2.64 eV for the majority spin and 1.26 eV for the minority spin, which add in squares. In these sums the two spins have 0.49 and 0.13 states per eV and atom, with root-mean-square velocities of 2.83 and 2.59 × 10⁵ m/s. With one relaxation time, the current's spin polarisation is 63%, in favour of the majority spin.", "The remaining notes are on the crystal's structure and ground state.", "The magnetic order is undecided, since the lowest states are too close to rank with confidence. DFT often gives a metal weak moments that the real one lacks, so this one's may not be real.", "The ground state leaves out spin–orbit coupling, which is strong on Rh, and can change or remove the moments, and with them the order and any gap."]}, "run_times": {"this_property": ["r²SCAN single point with band energies, 3 runs (4 atoms, 16×16×16 k-mesh, spin-polarised): from 32 s (bands at 120 k-points) to 36 s (bands at 286 k-points) on 4 vCPUs (Intel Xeon), summing to 1.7 min.", "r²SCAN single point with band energies, 4 runs (4 atoms, 16×16×16 k-mesh, spin-polarised): from 18 s to 27 s (both of those: bands at 320 k-points) on 16 vCPUs (Intel Xeon), summing to 84 s.", "BoltzTraP2, band interpolation and Boltzmann transport, 4 runs (4 atoms, 10 bands): from 4 s (56 irreducible k-points) to 13 s (752 irreducible k-points) on 4 vCPUs (AMD EPYC), summing to 29 s.", "Together these used 31 vCPU-minutes."]}}